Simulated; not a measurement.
{"formula": "Na2Ce2Cl7", "space_group": "Imm2", "property": "effective masses", "method": {"name": "r²SCAN+U without spin–orbit coupling or phonons, as the bare bands' conductivity masses, averaged over each edge's carriers at 300 K", "program": "The DFT code and BoltzTraP2 26.3.1"}, "notes": ["A carrier's mass is the harmonic mean over directions.", "The distance to the next band is the least at one k-point, among the states within 0.1 eV of the edge.", "The masses are averaged over magnetic domains.", "A density-of-states mass is that of one band with both spins which would hold as many carriers.", "The moments are held in their order, which a real crystal may have lost at 300 K. Another order, even of nearly the same energy, can halve or double a heavy mass.", "Values are capped at 50 mₑ. A heavier mass is only rough, and the interpolation's noise can make it far too light.", "These masses can depend strongly on the U, and with the same U two codes differed by a quarter in one of our tests. Real carriers in such a crystal may hop as small polarons, which are left out.", "Coordinates of k are in the reciprocal axes of the conventional cell.", "The remaining notes are on the crystal's structure and ground state.", "In our tests on UO₂, CeO₂ and CeF₃, the gap in r²SCAN+U was about 1 to 3 eV too narrow (against the measured gaps in Chen and Kaltsoyannis, J. Phys. Chem. C 126, 11426, 2022; Lukens et al., Chemical Science, 2023; and Itoh et al., Journal of Luminescence, 2009).", "r²SCAN+U can choose the wrong magnetic order, or give one to a crystal that really has none."], "caution": "Some of these results are doubtful; see the notes after them.", "structure": {"cell": {"a": 4.15, "b": 14.96, "c": 8.819}, "sites": [["Na", "4d", 0, 0.2386, 0], ["Ce", "2a", 0, 0, 0.2728], ["Ce", "2b", 0, 0.5, 0.2045], ["Cl", "2a", 0, 0, 0.9344], ["Cl", "4d", 0, 0.1085, 0.5387], ["Cl", "4d", 0, 0.3175, 0.312], ["Cl", "4d", 0, 0.3746, 0.7059]], "relaxed_in": "r²SCAN+U (U = 1 eV on Ce)", "starting_structure": "a calculated one from the Alexandria database"}, "values": {"electron_mass_mₑ": "over 50", "electron_masses_by_direction_mₑ": {"along c": 49, "along a": "over 50", "along b": "over 50"}, "electron_density_of_states_mass_mₑ": 18, "effective_density_of_conduction_states_at_300_K_per_cm3": 1.8e+21, "conduction_bottom_at": "near k = (0.15, 0.06, 0.43)", "distance_to_the_next_conduction_band_of_its_spin_eV": 0.09, "distance_to_the_conduction_bottom_of_the_other_spin_eV": 0.33, "hole_mass_mₑ": 36, "hole_masses_by_direction_mₑ": {"along a": 13, "along c": "over 50", "along b": "over 50"}, "hole_density_of_states_mass_mₑ": 14, "effective_density_of_valence_states_at_300_K_per_cm3": 1.3e+21, "valence_top_at": "zone-boundary point k = (0.5, 0.5, 0)", "distance_to_the_next_valence_band_of_its_spin_eV": 1.01, "distance_to_the_valence_top_of_the_other_spin_eV": "over 3"}, "ground_state": {"method": "r²SCAN+U", "program": "dft", "energy_above_hull_meV_per_atom": 66, "magnetic_order": "ferromagnetic", "kind_of_order_is_decided_in_this_method": false}, "notes_on_the_results": {"notes": ["Electrons, whose edge lies at a point near k = (0.15, 0.06, 0.43): 49.3 mₑ along c, 63 along a and 2300 along b, with a harmonic mean of 82. Their density-of-states mass, that of one band with both spins which would hold as many carriers as all their valleys do, is 17.6 mₑ. At the edge's own wavevector, the next band of its spin lies 0.14 eV higher. Among the states within 0.1 eV of the edge, that vertical distance falls to about 0.09 eV. The other spin's edge lies about 0.33 eV higher.", "Holes, whose edge lies at the zone-boundary point k = (0.5, 0.5, 0): 13.0 mₑ along a, 220 along c and 720 along b, with a harmonic mean of 36.2. Their density-of-states mass, that of one band with both spins which would hold as many carriers as all their valleys do, is 13.8 mₑ. At the edge's own wavevector, the next band of its spin lies 1.23 eV lower. Among the states within 0.1 eV of the edge, that vertical distance falls to about 1.01 eV. The other spin's edge lies about 3.58 eV lower.", "HSE06 puts the conduction bottom at zone-boundary point k = (0, 0.5, 0.5), so the electrons' masses may differ from these.", "HSE06 puts the valence top at zone-boundary point k = (0.5, 0, 0.5), so the holes' masses may differ from these.", "The gap of these bands, 0.41 eV, is well under HSE06's, 1.02, so their edges may be other states than the real ones, or have other shapes.", "The conduction band may be cerium's 4f, which r²SCAN misplaces.", "The remaining notes are on the crystal's structure and ground state.", "The magnetic order is undecided, since the lowest states are too close to rank with confidence.", "An order of the f orbitals shifts atoms by up to 0.04 Å, which is averaged out in the structure that is given."], "on_the_method": {"known_error": "We have no test on magnets or on bands as narrow as its electrons' and holes', whose masses depend strongly on the functional and the U, and whose real carriers often hop as small polarons."}}, "run_times": {"this_property": ["r²SCAN+U single point with band energies, 5 runs (11 atoms, 144 k-points, spin-polarised): from 1.7 min (bands at 146 k-points) to 3.7 min (bands at 320 k-points) on 16 vCPUs, summing to 12 min.", "BoltzTraP2, band interpolation and Boltzmann transport (11 atoms, 7 bands, 175 irreducible k-points): 6 s on 4 vCPUs (Intel Xeon).", "Together these used 3.2 vCPU-hours."]}}